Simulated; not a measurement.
{"formula": "InGaAsP", "space_group": "R3m", "property": "lattice thermal conductivity", "of": {"temperature_K": 600}, "method": {"name": "the phonons' Boltzmann equation with three-phonon, four-phonon and isotope scattering, and wave-like tunnelling between branches, on forces from r²SCAN+rVV10", "program": "The DFT code, phono3py 4.13 and FourPhonon 1.3, with our own scripts for the force constants", "known_error": "In our test of r²SCAN near 300 K on 44 crystals that are bonded in three dimensions, it lay typically 13% above single crystals' measured values and 50% above polycrystals', and one in ten was off by a factor of 2."}, "notes": ["In and Ga are ordered here on sites with like surroundings, over which a real sample may mix them at random. The conductivity is the ordered model's. Scattering by disorder is left out, so the disordered alloy's may be several times lower, above all where it mixes unlike masses.", "The conductivity is a mean over directions, for the perfect lattice as it is at 0 K, whether or not that survives to this temperature.", "The force constants were fitted to the forces in 150 randomly displaced supercells, with Born charges found by perturbation theory with r²SCAN.", "The strongest bonds set the cubic forces' share, which says little of a loosely held atom.", "The carriers' medians are weighted by the heat that each mode carries, and that of the free path needn't be the product of the other two. These medians follow whichever modes still carry the heat, so more scattering can raise them.", "Branches are counted from the lowest at each wavevector.", "The phonons' mesh has 3,249 wavevectors, and a listed mode's share of the heat is that of all its equivalent wavevectors together. The modes nearest Γ also stand for the longer waves that the mesh misses, so their shares, and those of the lowest frequencies, depend on the mesh. The four-phonon rates are sampled at random, so the lifetime and share of a mode that is scattered mostly that way can be far off.", "Tunnelling between branches is in the conductivity, and is left out of the shares of the heat and of the medians.", "The grains' walls are taken to scatter every phonon. The values by axis within one grain have the bulk crystal's tunnelling.", "Wavevectors q are in the reciprocal axes of the conventional cell."], "caution": "The crystal's structure or ground state is in some doubt; see the notes after the results.", "values": {"conductivity_W_per_m_K": 9.2, "conductivity_by_axis_W_per_m_K": {"a": 9.5, "b": 9.5, "c": 8.6}, "isotopically_pure_conductivity_W_per_m_K": 9.2, "conductivity_in_100_nm_grains_W_per_m_K": 4.7, "conductivity_by_axis_within_one_100_nm_grain_W_per_m_K": {"a": 5.1, "b": 5.1, "c": 3.7}, "frequency_below_which_heat_is_carried_in_100_nm_grains_cm-1": {"50%": 61, "90%": 128}, "percent_of_heat_by_the_lowest_three_branches_in_100_nm_grains": 64, "lattice_thermal_diffusivity_mm2_per_s": 5.4, "isochoric_heat_capacity_MJ_per_m3_K": 1.69, "heat_carriers": {"median_free_path_nm": 110, "median_speed_km_per_s": 2.5, "median_lifetime_ps": 44, "percent_of_heat_capacity_that_carries_half_the_heat": 0.83}, "frequency_below_which_heat_is_carried_cm-1": {"50%": 44, "90%": 102}, "percent_of_heat_by_frequency_cm-1": {"0 to 20": 12, "20 to 40": 34, "40 to 60": 24, "60 to 80": 11, "80 to 100": 8, "100 to 120": 4, "120 to 140": 2, "over 140": 4}, "percent_of_heat_by_branch": {"1": 26, "2": 30, "3": 23, "4": 7, "5": 12, "6": 1, "7 to 12": 1}, "modes_that_carry_the_most_heat": [{"branch": 3, "at": "q = (1/19, 0, 0)", "equivalent_wavevectors": 6, "frequency_cm-1": 25, "speed_km_per_s": 4.9, "lifetime_ps": 120, "percent_of_heat": 4.5}, {"branch": 1, "at": "q = (1/19, 0, 0)", "equivalent_wavevectors": 6, "frequency_cm-1": 13, "speed_km_per_s": 2.7, "lifetime_ps": 400, "percent_of_heat": 4.3}, {"branch": 2, "at": "q = (1/19, 0, 0)", "equivalent_wavevectors": 6, "frequency_cm-1": 13, "speed_km_per_s": 2.6, "lifetime_ps": 330, "percent_of_heat": 3.4}, {"branch": 3, "at": "q = (1/19, 0, 1/3)", "equivalent_wavevectors": 6, "frequency_cm-1": 35, "speed_km_per_s": 4.8, "lifetime_ps": 89, "percent_of_heat": 2.9}, {"branch": 3, "at": "q = (0, 0, 1/3)", "equivalent_wavevectors": 2, "frequency_cm-1": 30, "speed_km_per_s": 5.4, "lifetime_ps": 130, "percent_of_heat": 2.5}, {"branch": 2, "at": "q = (1/19, 1/19, 1/3)", "equivalent_wavevectors": 12, "frequency_cm-1": 29, "speed_km_per_s": 2.6, "lifetime_ps": 140, "percent_of_heat": 2.1}, {"branch": 3, "at": "q = (1/19, 1/19, 1/3)", "equivalent_wavevectors": 12, "frequency_cm-1": 48, "speed_km_per_s": 4.3, "lifetime_ps": 48, "percent_of_heat": 2.0}, {"branch": 2, "at": "q = (1/19, 0, 1/3)", "equivalent_wavevectors": 6, "frequency_cm-1": 21, "speed_km_per_s": 2.9, "lifetime_ps": 150, "percent_of_heat": 1.8}], "heat_capacity_weighted_anharmonic_linewidth_percent_of_frequency": 2.3, "cubic_forces_at_classical_thermal_displacements_percent_of_harmonic": 23, "four_phonon_percent_of_heat_carrying_phonons_scattering": 24, "tunnelling_percent_of_conductivity": 1}, "structure": {"cell": {"a": 4.065, "c": 20.116}, "sites": [["In", "3a", 0, 0, 0], ["Ga", "3a", 0, 0, 0.4948], ["As", "3a", 0, 0, 0.6158], ["P", "3a", 0, 0, 0.1266]], "relaxed_in": "r²SCAN+rVV10", "starting_structure": "a calculated one from the Alexandria database"}, "ground_state": {"method": "r²SCAN+rVV10", "program": "dft", "energy_above_hull_meV_per_atom": 88, "magnetic_order": "none"}, "notes_on_the_results": {"notes": ["The conductivity would be 38% higher without four-phonon scattering, and 2% lower in the relaxation-time approximation.", "Our own correction for the longest sound waves, which phono3py's mesh samples poorly, gives 12% of the conductivity.", "By the fitted force constants, the lowest optical mode at Γ is 56 cm⁻¹, moving the atoms mostly perpendicular to c, with 47% of its kinetic energy on Ga, 23% on In, 18% on P and 11% on As; and the lowest mode of the waves that double the cell, at q = (0, 1/2, 1), is 38 cm⁻¹, moving the atoms mostly perpendicular to c, with 64% of its kinetic energy on In and 35% on As. Under 40 cm⁻¹ the fit can be off by tens of cm⁻¹, and can hide a weak instability.", "A separate calculation of its harmonic spectrum, by frozen waves, found no imaginary mode at its own wavevectors.", "The remaining notes are on the crystal's structure and ground state.", "In r²SCAN+rVV10, a gap as narrow as this crystal's is often half the real one, or less."]}, "run_times": {"this_property": ["Drawing of randomly displaced supercells: 1 s on 4 vCPUs (AMD EPYC).", "r²SCAN+rVV10 single point, 150 runs: from 9 s (16 atoms, 54 k-points) to 73 s (32 atoms, 75 k-points) on 16 vCPUs (AMD EPYC), summing to 47 min.", "r²SCAN+rVV10 single point, 4 runs (16 atoms, 3×3×3 k-mesh): 16 to 20 s each on 4 vCPUs (AMD EPYC), summing to 74 s.", "r²SCAN DFPT permittivity and Born charges with their ground state (4 atoms, 500 k-points, further k-points of its own for the field's response): 92 s on 16 vCPUs (Intel Xeon).", "phono3py and FourPhonon, phonon Boltzmann transport with three-phonon scattering and randomly sampled four-phonon processes, after a fit of force constants to given forces (4 atoms, 3,249 three-phonon q-points): 2.5 min on 16 vCPUs (Intel Xeon).", "Together these used 14 vCPU-hours."]}}